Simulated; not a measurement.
{"formula": "SiC", "space_group": "F-43m", "property": "sound speeds, the Debye temperature, and rough estimates of the thermal conductivity", "method": {"name": "Christoffel's equation for sound, starting from the crystal as relaxed in revPBE", "program": "dft", "run_in": "revPBE", "by_quantity": ["Debye temperature, longitudinal speed of sound, transverse speed of sound: revPBE, from the elastic constants"], "in_general": "The elastic constants, from strained cells in the ground state's own method, give the speeds and the Debye temperature. Cahill's model gives the conductivity of a glass, and Slack's formula a rough one for the crystal, with no scattering calculated and the anharmonicity guessed from Poisson's ratio. In our test on 51 measured crystals, with r²SCAN's elastic constants, Slack's was typically off by a factor of 2.6, either way. The ground state's own program gives the stresses. Our own scripts fit the elastic constants to them, and apply the published formulas."}, "values": {"longitudinal_sound_speed_of_a_polycrystal_in_km/s": 12.01, "shear_sound_speed_of_a_polycrystal_in_km/s": 7.65, "Debye_mean_of_the_sound_speeds_in_km/s": 8.34, "highest_sound_speed_in_any_direction_in_km/s": 12.89, "lowest_sound_speed_in_any_direction_in_km/s": 6.36, "acoustic_impedance_of_a_polycrystal_in_MRayl": 37.6, "Debye_temperature_from_the_elastic_constants_in_K": 1129, "least_lattice_thermal_conductivity_at_300_K_by_Cahill's_model_in_W/(m_K)": 1.7, "lattice_thermal_conductivity_at_300_K_by_Slack's_formula_in_W/(m_K)": 344.3}, "structure": {"cell": {"a": 4.396}, "sites": [["Si", "4a", 0, 0, 0], ["C", "4c", 0.25, 0.25, 0.25]], "relaxed_in": "revPBE", "starting_structure": "a measured one from the Crystallography Open Database"}, "notes_on_the_results": {"notes": ["Sound, from the elastic constants by the DFT code's revPBE: in a polycrystal 12.01 km/s lengthwise and 7.65 in shear, from a bulk modulus of 207 GPa, a shear modulus of 184 GPa and a density of 3.13 g/cm³. Its acoustic impedance is 37.6 MRayl.", "The three waves' speeds in km/s are 10.96, 8.66 and 8.66 along a. Over all directions they range from 6.36 to 12.89.", "Debye temperature: 1129 K, from a mean speed of 8.34 km/s, which is over the single crystal's directions and weights the slowest waves most.", "Cahill's model gives 1.70 W/(m K) at 300 K for the conductivity that its lattice would have as a glass, which is roughly the least that it could have.", "Slack's formula gives 340 W/(m K) at 300 K, for 2 atoms in the primitive cell and a Grüneisen parameter of 1.14, which is only guessed from Poisson's ratio, 0.16. No scattering of phonons was calculated."]}, "run_times": {"this_calculation": ["revPBE relaxation in a fixed cell for the elastic constants, 2 runs (2 atoms, 10×10×10 k-mesh, 3 steps): 3 to 6 s each on 4 vCPUs (Intel Xeon)."]}}